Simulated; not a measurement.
{"formula": "Ag3SI", "space_group": "R3", "property": "Raman spectrum", "method": {"name": "harmonic modes at Γ, from force constants, Born charges and Raman tensors by perturbation theory in r²SCAN, with Placzek's formula for a powder's areas at 532 nm and 300 K, off resonance", "program": "The DFT code, with our own scripts for the modes, their symmetries and their areas", "known_error": "In our tests on 40 insulators, half of 110 measured Raman lines were met within 1.4%, and nine in ten within 7%; the line of largest area was the one that is measured strongest in 8 of 10 crystals (whose spectra we took from memory), and no efficiency was set against a measured one."}, "notes": ["Strongest means of largest area. Widths aren't calculated, and a narrow line may stand taller.", "Only a few kinds of bond are examined in naming a mode's motion, so it may also stretch others.", "Wavevectors q are in the reciprocal axes of the conventional cell.", "The values leave out spin–orbit coupling.", "The remaining notes are on the crystal's structure and ground state.", "A real form can lie above another if it is made at high pressure or temperature. DFT can also misrank two forms, as r²SCAN puts rutile above anatase, and hcp Co above bcc.", "r²SCAN puts Cu's and Ag's filled d levels too high, so such a compound's gap is typically 0.6 to 1.1 eV too narrow, and can close.", "With spin–orbit coupling a gap in r²SCAN is usually too narrow, so it needn't be nearer the real one than the gap without."], "caution": "Some of these results are doubtful; see the notes after them.", "structure": {"cell": {"a": 6.919, "c": 8.551}, "sites": [["Ag", "9b", 0.0536, 0.4614, 0], ["S", "3a", 0, 0, 0.5562], ["I", "3a", 0, 0, 0.0146]], "relaxed_in": "r²SCAN", "starting_structure": "a measured one from the Crystallography Open Database"}, "values": {"lines_allowed_by_symmetry": 8, "strongest_line_cm-1": 69, "strongest_line_percent_of_area": 34, "strongest_line_efficiency_1e-9_per_cm_per_sr": 1500, "total_efficiency_1e-9_per_cm_per_sr": 4400, "lines": [{"frequency_cm-1": 34, "symmetry": "E", "area_percent_of_strongest": null, "kinetic_energy_and_motion": "Ag 95%"}, {"frequency_cm-1": 49, "symmetry": "A", "area_percent_of_strongest": null, "kinetic_energy_and_motion": "Ag 96%"}, {"frequency_cm-1": 56, "symmetry": "E", "area_percent_of_strongest": 20, "kinetic_energy_and_motion": "Ag 87%"}, {"frequency_cm-1": 64, "symmetry": "A", "area_percent_of_strongest": 29, "kinetic_energy_and_motion": "I 65%, Ag 35%"}, {"frequency_cm-1": 69, "symmetry": "A", "area_percent_of_strongest": 100, "kinetic_energy_and_motion": "Ag 82%"}, {"frequency_cm-1": 79, "symmetry": "E", "area_percent_of_strongest": 52, "kinetic_energy_and_motion": "I 67%, Ag 33%"}, {"frequency_cm-1": 247, "symmetry": "A", "area_percent_of_strongest": 64, "kinetic_energy_and_motion": "S 79%, Ag 20%; stretches Ag–S"}, {"frequency_cm-1": 249, "symmetry": "E", "area_percent_of_strongest": 30, "kinetic_energy_and_motion": "S 81%, Ag 18%; stretches Ag–S"}], "optical_modes_by_where_symmetry_allows_them": {"Raman and infrared": "4A + 4E"}, "mean_electronic_permittivity": 7.36}, "ground_state": {"method": "r²SCAN", "program": "dft", "energy_above_hull_meV_per_atom": 31, "magnetic_order": "none"}, "notes_on_the_results": {"notes": ["Its lines under 50 cm⁻¹ aren't counted among the strongest, in the shares or in the efficiencies. They lie close to the laser's own line, and their areas go nearly as the inverse square of an unsure frequency. As calculated, and in percent of the strongest line above 50 cm⁻¹, those areas are 111 at 34 and 51 at 49 cm⁻¹.", "In the vibration at 69 cm⁻¹, with the largest move of an atom taken as 0.1 Å, the first-order changes of length include +0.02 to +0.03 Å for Ag–S (2.54 to 2.58 Å long, and changing most at 2.54).", "With a least direct gap of only 1.40 eV in r²SCAN, the Raman strengths are rough, and in our test a gap of 1.2 eV gave ZnO the wrong strongest line. They grow fast as a gap narrows, so any error in the gap shows in them, and a laser of 2.33 eV that is near the real gap, or above it, gives other strengths, by resonance.", "Polar modes are given at their transverse frequencies, with only the Raman area that is scattered within about 15 cm⁻¹ of those. Their longitudinal and oblique waves scatter at other frequencies, up to 262 cm⁻¹, and are left out of the lines, the total and the shares.", "Its harmonic spectrum, by frozen waves, leaves it unsettled whether any mode is imaginary. The lowest came out at 7i cm⁻¹ at q = (0, 1/2, 1).", "The remaining notes are on the crystal's structure and ground state.", "Another structure of this formula, one from the Materials Project in space group P2_1, lies 10 meV per atom below the crystal."]}, "run_times": {"this_property": ["r²SCAN DFPT Γ-point phonons, permittivity and Born charges with their ground state (5 atoms, 196 k-points, further k-points of its own for the field's response): 34 s on 16 vCPUs (AMD EPYC).", "r²SCAN DFPT Raman tensors and χ⁽²⁾ with their ground state (5 atoms, 5×5×5 k-mesh, 9×9×9 k-mesh for the density and further k-points of its own for the field's response): 74 s on 16 vCPUs (AMD EPYC).", "Together these used 29 vCPU-minutes."]}}